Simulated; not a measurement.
{"series": "Pt on Sb's site in different crystals", "what_changes": "the host, in order of its band gap", "about": "These values are gathered from the members' own records, and the series may have further members that aren't given here. A pair of members is compared in the methods that have both. The methods disagree on it if two put it in opposite orders, each by more than any stated margin, and it's otherwise too close to tell if one is within that margin. Signs are counted likewise. A percentage is null where the mean size is within the margin. Agreement between methods doesn't show that they're right.", "quantities": [{"quantity": "the donor level, at which it stops being positive, in eV below the conduction-band bottom", "methods_and_checks": ["Each member is one guest atom in a supercell at one k-point, corrected for the cell's size, and usually by a larger cell in r²SCAN, which in narrow gaps has four. With VASP its structures were searched for in PBEsol and relaxed in r²SCAN, with rVV10 where that is named. The hybrids HSE06 and DD-RSH-CAM, in our DFT code, start mainly from those and from each other's, and r²SCAN's levels are set against HSE06's band edges, so the three aren't independent. Spin–orbit coupling is left out. Where an element has several sites, members may be on different ones. A value that isn't settled is left out, and the members' own records have further doubts. On 104 measured levels r²SCAN was 14% of the gap off on average, which passed our mark. It missed on 3d metals on a site and in Ge. On 105 measured levels HSE06 was 13% of the gap off on average, which passed our mark. It missed on 3d metals on a site, on interstitials and in Ge. On 98 measured levels DD-RSH-CAM was 16% of the gap off on average, which passed our mark. It missed on 3d metals on a site, on interstitials, in Ge, on single acceptors, on interstitial hydrogen and on 3d metals. The tests of the method as it's run here weren't blind: the calculation, and our rules for which values count, were refined after results on those cases had been seen, though nothing was fitted to them. In earlier blind tests against measurement, all three passed our mark on hydrogen and missed it on single donors, and r²SCAN passed it on 3d metals and missed it on single acceptors. A level in the gap is never negative, so the tally of signs says nothing here."], "members": [{"member": "Sb2Te3 (R-3m)", "note": "It is (+1/−1) in r²SCAN+rVV10 and HSE06. None is counted, though there may be one, in DD-RSH-CAM.", "r²SCAN+rVV10": 0.26, "HSE06": 0.37}, {"member": "BiSbTe3 (P2/m)", "note": "It is (+1/−1) in each method.", "r²SCAN+rVV10": 0.24, "HSE06": 0.29, "DD-RSH-CAM": 0.29}, {"member": "Sb2Se3 (Pnma)", "note": "It is (+1/−1) in r²SCAN+rVV10. It is (+3/−1) in HSE06 and DD-RSH-CAM.", "r²SCAN+rVV10": 1.0, "HSE06": 1.1, "DD-RSH-CAM": 1.07}], "agreement": {"margin": 0.05, "all methods": {"on_each_member's_sign": {"agree": 3, "disagree": 0}, "on_each_pair's_order": {"agree": 2, "disagree": 0, "too_close_to_tell": 1}}, "HSE06 against r²SCAN+rVV10": {"on_each_member's_sign": {"agree": 3, "disagree": 0}, "on_each_pair's_order": {"agree": 2, "disagree": 0, "too_close_to_tell": 1}, "mean_difference": 0.0867, "mean_absolute_difference_as_percent_of_the_mean_size": 17.3, "mean_absolute_difference_in_changes_between_members_as_percent_of_their_mean_size": 7.9}, "DD-RSH-CAM against r²SCAN+rVV10": {"on_each_member's_sign": {"agree": 2, "disagree": 0}, "on_each_pair's_order": {"agree": 1, "disagree": 0}, "mean_difference": 0.06, "mean_absolute_difference_as_percent_of_the_mean_size": 9.7, "mean_absolute_difference_in_changes_between_members_as_percent_of_their_mean_size": 2.6}}}, {"quantity": "the acceptor level, at which it turns negative, in eV above the valence-band top", "methods_and_checks": ["Each member is one guest atom in a supercell at one k-point, corrected for the cell's size, and usually by a larger cell in r²SCAN, which in narrow gaps has four. With VASP its structures were searched for in PBEsol and relaxed in r²SCAN, with rVV10 where that is named. The hybrids HSE06 and DD-RSH-CAM, in our DFT code, start mainly from those and from each other's, and r²SCAN's levels are set against HSE06's band edges, so the three aren't independent. Spin–orbit coupling is left out. Where an element has several sites, members may be on different ones. A value that isn't settled is left out, and the members' own records have further doubts. On 104 measured levels r²SCAN was 14% of the gap off on average, which passed our mark. It missed on 3d metals on a site and in Ge. On 105 measured levels HSE06 was 13% of the gap off on average, which passed our mark. It missed on 3d metals on a site, on interstitials and in Ge. On 98 measured levels DD-RSH-CAM was 16% of the gap off on average, which passed our mark. It missed on 3d metals on a site, on interstitials, in Ge, on single acceptors, on interstitial hydrogen and on 3d metals. The tests of the method as it's run here weren't blind: the calculation, and our rules for which values count, were refined after results on those cases had been seen, though nothing was fitted to them. In earlier blind tests against measurement, all three passed our mark on hydrogen and missed it on single donors, and r²SCAN passed it on 3d metals and missed it on single acceptors. A level in the gap is never negative, so the tally of signs says nothing here."], "members": [{"member": "Sb2Te3 (R-3m)", "note": "It is (+1/−1) in r²SCAN+rVV10 and HSE06. It isn't settled in DD-RSH-CAM.", "r²SCAN+rVV10": 0.18, "HSE06": 0.11}, {"member": "BiSbTe3 (P2/m)", "note": "It is (+1/−1) in each method.", "r²SCAN+rVV10": 0.37, "HSE06": 0.34, "DD-RSH-CAM": 0.18}, {"member": "Sb2Se3 (Pnma)", "note": "It is (+1/−1) in r²SCAN+rVV10. It is (+3/−1) in HSE06 and DD-RSH-CAM.", "r²SCAN+rVV10": 0.41, "HSE06": 0.34, "DD-RSH-CAM": 0.3}], "agreement": {"margin": 0.05, "all methods": {"on_each_member's_sign": {"agree": 3, "disagree": 0}, "on_each_pair's_order": {"agree": 2, "disagree": 0, "too_close_to_tell": 1}}, "HSE06 against r²SCAN+rVV10": {"on_each_member's_sign": {"agree": 3, "disagree": 0}, "on_each_pair's_order": {"agree": 2, "disagree": 0, "too_close_to_tell": 1}, "mean_difference": -0.0567, "mean_absolute_difference_as_percent_of_the_mean_size": 17.7, "mean_absolute_difference_in_changes_between_members_as_percent_of_their_mean_size": 17.4}, "DD-RSH-CAM against r²SCAN+rVV10": {"on_each_member's_sign": {"agree": 2, "disagree": 0}, "on_each_pair's_order": {"agree": 0, "disagree": 0, "too_close_to_tell": 1}, "mean_difference": -0.15, "mean_absolute_difference_as_percent_of_the_mean_size": 38.5, "mean_absolute_difference_in_changes_between_members_as_percent_of_their_mean_size": null}}}, {"quantity": "formation energy from the elements at 0 K, with the Fermi level in mid-gap, in eV", "methods_and_checks": ["The guest comes from its element at 0 K, and any atom that it replaces returns to its own, so no compound limits their chemical potentials. The Fermi level is in the middle of HSE06's gap, and each method has its own lowest charge there. The elements have r²SCAN's structures and magnetic orders in each method, but for weak moments and moves worth under 0.05 eV, and any change that r²SCAN found in a larger supercell is added in each. Unless it's noted otherwise, the r²SCAN and rev-vdW-DF2 values are VASP's, shifted by our DFT code's difference from it on single points in r²SCAN. The HSE06 value comes from the same code and supercells as its levels, with no dispersion forces. The rev-vdW-DF2 value comes from single points in VASP on r²SCAN's structures and spins, at each charge within 0.5 eV of the lowest in r²SCAN. HSE06's and rev-vdW-DF2's formation energies haven't been checked against measurements."], "members": [{"member": "Sb2Te3 (R-3m)", "note": "HSE06's value rests on elemental Pt, and a hybrid is poorly suited to a metal with partly filled d bands.", "r²SCAN+rVV10": 0.29, "HSE06": -0.23, "rev-vdW-DF2": 0.34}, {"member": "BiSbTe3 (P2/m)", "note": "HSE06's value rests on elemental Pt, and a hybrid is poorly suited to a metal with partly filled d bands.", "r²SCAN+rVV10": 0.4, "HSE06": 0.03, "rev-vdW-DF2": 0.46}, {"member": "Sb2Se3 (Pnma)", "note": "HSE06's value rests on elemental Pt, and a hybrid is poorly suited to a metal with partly filled d bands.", "r²SCAN+rVV10": 0.56, "HSE06": 0.12, "rev-vdW-DF2": 0.68}], "agreement": {"margin": 0.1, "all methods": {"on_each_member's_sign": {"agree": 1, "disagree": 1, "too_close_to_tell": 1}, "on_each_pair's_order": {"agree": 2, "disagree": 0, "too_close_to_tell": 1}}, "HSE06 against r²SCAN+rVV10": {"on_each_member's_sign": {"agree": 1, "disagree": 1, "too_close_to_tell": 1}, "on_each_pair's_order": {"agree": 2, "disagree": 0, "too_close_to_tell": 1}, "mean_difference": -0.443, "mean_absolute_difference_as_percent_of_the_mean_size": 106.4, "mean_absolute_difference_in_changes_between_members_as_percent_of_their_mean_size": 55.6}, "rev-vdW-DF2 against r²SCAN+rVV10": {"on_each_member's_sign": {"agree": 3, "disagree": 0}, "on_each_pair's_order": {"agree": 3, "disagree": 0}, "mean_difference": 0.0767, "mean_absolute_difference_as_percent_of_the_mean_size": 18.4, "mean_absolute_difference_in_changes_between_members_as_percent_of_their_mean_size": 25.9}}}]}